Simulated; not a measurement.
{"formula": "TlTiO(PO4)", "space_group": "Pna2_1", "property": "relaxed structure and formation energy", "method": {"name": "r²SCAN", "program": "our DFT code", "known_error": "On oxides and halides in our tests, it missed measured formation enthalpies by 0.07 eV per atom and volumes by 1% on average. Its competing phases and elements may have used any of our builds. Put on one zero, their energies agreed within 0.13 meV per atom in nine of ten, but about one magnetic run in fifty ended in another state."}, "notes": ["A learned potential took the relaxation's first steps, and DFT finished it. No distortion of lower symmetry was looked for, except any that an order of spins or orbitals brings, so the crystal may be unstable against one.", "The values with spin–orbit coupling rest on a further run, with no atom moved. All the others leave it out. In our tests on six compounds, our DFT code and VASP differed by 0.01 eV per atom on average in the coupling's effect on the formation energy.", "The hull is built from a list of measured and predicted phases of these elements, in the same method. Most of those were relaxed by a learned potential and then loosely by DFT, which in a few left the potential's cell as it was.", "In our tests the cohesive energies of 22 transition metals missed by 0.4 eV per atom on average, and a compound carries its elements' errors in proportion.", "Without spin–orbit coupling, which lowers free atoms of Tl, Pb, Bi and Po, the cohesive energy is too high.", "A label such as Tl1 counts that element's sites, in the structure's order.", "In a wide-gap oxide of Ti, V, Nb, Ta, Mo or W, the gap in r²SCAN is typically 0 to 15% below the measured edge of absorption, by our tests."], "structure": {"cell": {"a": 12.955, "b": 6.502, "c": 10.562}, "sites": [["Tl", "4a", 0.1026, 0.1925, 0], ["Tl", "4a", 0.1171, 0.788, 0.2446], ["Ti", "4a", 0.1298, 0.4997, 0.5689], ["Ti", "4a", 0.2448, 0.7643, 0.8199], ["P", "4a", 0.0016, 0.3369, 0.3135], ["P", "4a", 0.1815, 0.005, 0.5618], ["O", "4a", 0.0123, 0.5404, 0.6891], ["O", "4a", 0.0139, 0.4852, 0.425], ["O", "4a", 0.0937, 0.8026, 0.8343], ["O", "4a", 0.0999, 0.2056, 0.2969], ["O", "4a", 0.1146, 0.195, 0.5884], ["O", "4a", 0.1158, 0.8146, 0.5317], ["O", "4a", 0.2228, 0.4635, 0.4332], ["O", "4a", 0.2222, 0.5505, 0.6878], ["O", "4a", 0.2488, 0.4626, 0.1775], ["O", "4a", 0.2457, 0.5456, 0.9482]], "relaxed_in": "r²SCAN", "before_relaxation": {"source": "a measured one from the Crystallography Open Database", "space_group": "Pna2_1", "cell": {"a": 12.906, "b": 6.468, "c": 10.519}, "sites": [["Tl", "4a", 0.1027, 0.1958, 0], ["Tl", "4a", 0.1139, 0.79, 0.2428], ["Ti", "4a", 0.1283, 0.5003, 0.576], ["Ti", "4a", 0.2471, 0.7686, 0.825], ["P", "4a", 0.0012, 0.3343, 0.317], ["P", "4a", 0.1815, 0.0026, 0.5642], ["O", "4a", 0.0116, 0.539, 0.693], ["O", "4a", 0.0145, 0.482, 0.427], ["O", "4a", 0.0941, 0.805, 0.833], ["O", "4a", 0.0999, 0.204, 0.3], ["O", "4a", 0.1143, 0.19, 0.594], ["O", "4a", 0.115, 0.813, 0.534], ["O", "4a", 0.223, 0.465, 0.435], ["O", "4a", 0.2234, 0.545, 0.689], ["O", "4a", 0.2463, 0.459, 0.178], ["O", "4a", 0.2458, 0.545, 0.949]]}}, "values": {"formation_energy_eV_per_atom": -2.567, "energy_above_hull_meV_per_atom": 0, "cohesive_energy_eV_per_atom": 5.61, "band_gap_eV": 3.02, "gap_is_direct": false, "least_direct_gap_eV": 3.04, "density_g_per_cm3": 5.42, "volume_Å3_per_atom": 13.9, "magnetic_order": "none", "formation_energy_with_spin_orbit_eV_per_atom": -2.543, "band_gap_with_spin_orbit_eV": 3.0, "least_direct_gap_with_spin_orbit_eV": 3.03, "dimensions_of_bonding": 3, "is_polar": true, "nearest_neighbours_Å": {"P–O": 1.53, "Ti–O": 1.77, "Tl–O": 2.7}, "neighbours": {"Tl1": "9 O at 2.70 to 3.19 Å [1 more O at 3.75 Å]", "Tl2": "8 O at 2.76 to 3.25 Å [1 more O at 3.43 Å]", "Ti1 and Ti2": "6 O at 1.77 to 2.14 Å [TiO₆ octahedron, uneven bonds, angles 81 to 100°]", "P1 and P2": "4 O at 1.53 to 1.55 Å", "O1, O6 and O10": "1 P at 1.54 to 1.55 Å, 1 Ti at 1.96 to 2.09 Å (P–O–Ti 131 to 135°) and 2 Tl at 2.78 to 3.25 Å", "O2, O4 and O9": "1 P at 1.53 to 1.54 Å, 1 Ti at 1.98 to 2.14 Å (P–O–Ti 130 to 134°) and 2 Tl (1 at 2.70 to 2.81 and 1 at 3.05 to 3.19 Å)", "O3": "1 P at 1.55 Å, 1 Ti at 1.98 Å (P–O–Ti 135°) and 1 Tl at 3.08 Å", "O5": "1 P at 1.54 Å and 1 Ti at 2.00 Å (P–O–Ti 136°)", "O7": "2 Ti at 1.81 and 1.89 Å (138° apart) and 2 Tl at 2.80 and 3.21 Å", "O8": "2 Ti at 1.77 and 1.99 Å (137° apart) and 2 Tl at 2.76 and 3.15 Å"}, "shortest_distances_of_other_pairs_Å": {"Tl–P": 3.37, "Ti–Ti": 3.45, "Tl–Ti": 3.66, "Tl–Tl": 3.69}, "lowest_mixture_of_other_formulas": [{"formula": "Tl3Ti3O(PO4)3(P2O7)", "space_group": "Pca2_1", "share_of_atoms": 0.646, "formation_energy_eV_per_atom": -2.535, "structure_is_from": "the Materials Project"}, {"formula": "TiO2", "space_group": "I4_1/amd", "share_of_atoms": 0.188, "formation_energy_eV_per_atom": -3.326, "structure_is_from": "the Materials Project"}, {"formula": "Tl3PO4", "space_group": "P6_3", "share_of_atoms": 0.167, "formation_energy_eV_per_atom": -1.68, "structure_is_from": "the Materials Project"}], "energy_above_that_mixture_meV_per_atom": -26}, "measured": ["Measured at 293 K: a = 12.906 Å, b = 6.468 Å and c = 10.519 Å (European Journal of Solid State and Inorganic Chemistry 33, 607, 1996; COD 4030820). The relaxed volume is 1.3% larger. In the measured cell, the relaxed fractional coordinates put every atom within 0.07 Å of its measured place.", "Measured: density 5.41 g/cm³ (single crystal).", "Measured: volume 13.72 Å³/atom (293 K, diffraction)."], "notes_on_the_results": {"notes": ["Through its 9 O, Tl1 shares faces with 2 Ti, edges with 4 Tl, 2 Ti and 2 P, and corners with 1 Ti and 3 P. Through its 8 O, Tl2 shares faces with 2 Ti, edges with 4 Tl, 1 Ti and 2 P, and corners with 2 Ti and 2 P. Through its 6 O, Ti1 shares faces with 2 Tl, an edge with 1 Tl, and corners with 2 Tl, 2 Ti (Ti–O–Ti 137 to 138°) and 4 P. Through its 6 O, Ti2 shares faces with 2 Tl, edges with 2 Tl, and corners with 1 Tl, 2 Ti (Ti–O–Ti 137 to 138°) and 4 P. Through its 4 O, P1 shares edges with 2 Tl, and corners with 3 Tl and 4 Ti. Through its 4 O, P2 shares edges with 2 Tl, and corners with 2 Tl and 4 Ti.", "The formation energy is relative to hcp Tl, ω-Ti (lower in r²SCAN than its usual form), black P (measured enthalpies usually start from red P or else from white P, which lies higher) and O₂ molecules.", "The TiO₂ in the mixture lies 14 meV per atom below its usual form, which is in space group P4_2/mnm (COD 9001681).", "Another structure of this formula, one from the Materials Project in space group Pnna, lies 3 meV per atom above the crystal, which counts as a tie, and has nearly the same volume.", "The relaxed crystal is itself among the listed phases, one from the Materials Project, and the Materials Project or the COD lists a sample in its space group.", "No moments survive from a start with parallel spins.", "The band gap is indirect, from a point near k = (0, 0, 0.39) to Γ. At their nearest, the two edges' k-points lie 0.23 Å⁻¹ apart. The least direct gap lies at Γ. Here k is in the reciprocal axes of the conventional cell."]}, "run_times": {"relaxation_and_ground_state": ["The learned potential PET-MAD, first guess at the structure, which DFT may not use (64 atoms): 16 s on 4 vCPUs (AMD EPYC).", "Our DFT code, r²SCAN single point (64 atoms, 12 k-points, spin-polarised): 23 s on 16 vCPUs (AMD EPYC).", "Our DFT code, r²SCAN single point (64 atoms, 12 k-points): 68 s on 4 vCPUs (AMD EPYC).", "Our DFT code, r²SCAN relaxation, 2 runs (64 atoms): 49 s (12 k-points, 7 steps) and 61 s (54 k-points, 2 steps) on 16 vCPUs (Intel Xeon).", "Our DFT code, r²SCAN single point with band energies, 3 runs (64 atoms, 12 k-points): from 25 s (bands at 7 k-points) to 71 s (bands at 25 k-points) on 16 vCPUs, summing to 2.4 min.", "Our DFT code, r²SCAN+SOC single point with band energies (64 atoms, 12 k-points, bands at 12 k-points): 1.8 min on 16 vCPUs (AMD EPYC).", "Together these used 1.8 vCPU-hours."]}}